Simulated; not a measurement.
{"formula": "InCr5S8", "space_group": "C2/m", "property": "dielectric response", "method": {"name": "r²SCAN finite displacements for the vibrations and the Born charges, by forces and Berry phases, and PBEsol+U (U = 2.8 eV on Cr) perturbation theory for the electronic permittivity, at 0 K, in its magnetic order", "program": "dft", "known_error": "In our tests on magnetic insulators, nearly all with a U, PBEsol's electronic permittivity on its own structures was typically 17% above the measured one (17 crystals, whose mean errors ran from 5 to 40%), and in CrN, where it stood in as it does here, both permittivities were about 35% above those of one measured film."}, "notes": ["The indices and the reflectance, at normal incidence, hold well below the gap and above the vibrations, and the polarisability is by Clausius and Mossotti's relation. A single permittivity is a mean over directions, and the single index and the reflectance follow from the mean electronic permittivity. The principal indices are listed lowest first, and the birefringence is their spread.", "Tensors have x along a and y in the plane of a and b, and a Born tensor is that of the atom at its site's listed position, with a row for each direction of the field. An element's sites are numbered in the structure's order.", "The listed frequencies are harmonic, at Γ and transverse, with each degenerate set given once, and a negative one is imaginary. Stability away from Γ wasn't calculated.", "The remaining notes are on the crystal's structure and ground state.", "r²SCAN can choose the wrong magnetic order, or give one to a crystal that really has none."], "caution": "Some of these results are doubtful; see the notes after them.", "values": {"static_permittivity": null, "electronic_permittivity": 12.3, "ionic_permittivity": null, "refractive_index": 3.51, "principal_refractive_indices": [3.349, 3.54, 3.63], "birefringence": 0.28, "reflectance_below_the_gap": 0.31, "electronic_polarisability_Å3_per_formula_unit": 48.7, "static_permittivity_tensor": null, "electronic_permittivity_tensor": [[11.5, 0, 0.6], [0, 13.2, 0], [0.6, 0, 12.2]], "born_charges_e": [{"site": "In", "mean": 2.71, "tensor": [[2.74, 0, 0.03], [0, 2.25, 0], [0.14, 0, 3.15]]}, {"site": "Cr1", "mean": 2.2, "tensor": [[2.89, 0, 0.15], [0, 2.7, 0], [-0.19, 0, 1.01]]}, {"site": "Cr2", "mean": 2.43, "tensor": [[2.74, 0, 0.03], [0, 3.06, 0], [0.23, 0, 1.5]]}, {"site": "Cr3", "mean": 2.46, "tensor": [[1.28, 0, 0.35], [0, 2.69, 0], [0.41, 0, 3.4]]}, {"site": "S1", "mean": -1.75, "tensor": [[-2.36, 0, -0.37], [0, -1.13, 0], [-0.4, 0, -1.76]]}, {"site": "S2", "mean": -2.17, "tensor": [[-1.37, 0, 0.32], [0, -3.03, 0], [0.4, 0, -2.1]]}, {"site": "S3", "mean": -1.65, "tensor": [[-1.58, 0, -0.2], [0, -1.82, 0], [-0.24, 0, -1.54]]}, {"site": "S4", "mean": -1.78, "tensor": [[-1.52, 0, -0.21], [0, -2.25, 0], [-0.38, 0, -1.58]]}], "infrared_active_frequencies_cm-1": [-33, -8, 30, 100, 105, 131, 146, 176, 190, 254, 256, 296, 304, 307, 307, 322, 332, 350, 350, 355, 379], "permittivity_that_each_adds": null, "other_optical_frequencies_cm-1": [120, 120, 149, 156, 173, 227, 260, 265, 280, 281, 297, 302, 303, 305, 327, 335, 351, 379], "highest_polar_longitudinal_frequency_cm-1": 387}, "structure": {"cell": {"a": 17.769, "b": 3.471, "c": 8.653, "beta": 104.81}, "sites": [["In", "2a", 0, 0, 0], ["Cr", "2d", 0, 0.5, 0.5], ["Cr", "4i", 0.1569, 0, 0.4787], ["Cr", "4i", 0.205, 0, 0.8325], ["S", "4i", 0.0744, 0, 0.6553], ["S", "4i", 0.2618, 0, 0.3453], ["S", "4i", 0.3294, 0, 0.013], ["S", "4i", 0.4147, 0, 0.6758]], "relaxed_in": "r²SCAN", "starting_structure": "a guess, made by putting other elements into another crystal's structure, and relaxing or resizing it with learned potentials"}, "ground_state": {"method": "r²SCAN", "program": "dft", "energy_above_hull_meV_per_atom": 0, "magnetic_order": "antiferromagnetic"}, "notes_on_the_results": {"notes": ["Those differ slightly, which adds to the error of any difference between the runs, and can by itself fail a check.", "Perturbation theory here doesn't take r²SCAN with spin, so the electronic permittivity is PBEsol+U's, on the same structure. HSE06 gave no electronic permittivity. The response to a field didn't converge with the k-points of our usual mesh, and no finer one was run. So PBEsol stood in for HSE06, with a U of 2.8 eV on Cr. In our tests PBEsol+U's value was 8 to 34% above HSE06's in seven magnets, and 81% in one with a narrow gap, so it doesn't compare well with another crystal's in HSE06.", "The static permittivity is too unsure to count as a result. A vibration at Γ is imaginary, at 33i cm⁻¹, so in r²SCAN the crystal would distort, unless zero-point motion or heat holds it. The ions' response holds only at a minimum. Moving the atoms along the vibration at 33i cm⁻¹ would lower the space group to C2. From the electrons and the real vibrations alone, the static permittivity would be 17.3 along b, and from 14.1 to 40.3 in the plane of a and c, with a mean of 23.9. That leaves out a polar vibration that came out imaginary or at zero, so a real crystal's value may be far higher for a field along that vibration's dipole.", "The lowest optical vibration's kinetic energy is 82% In, and the highest one's 58% S and 42% Cr.", "With so narrow a gap the electronic permittivity can be far off.", "The structure's symmetry forbids piezoelectricity.", "For comparison, the crystal was relaxed again and calculated wholly in PBEsol, with a U of 2.8 eV on Cr. Its volume there is 2.3% smaller. Its gap on the k-mesh is then 0.69 eV. That gives a mean electronic permittivity of 12.88 and no firm static one, with the lowest vibration at 28i cm⁻¹. That relaxation, and any run in PBEsol with phonons or Berry phases, count in this record's times, but not in its values.", "A separate calculation in HSE06, on the structure that is given, and free to go on to a finer k-mesh, gave a mean electronic permittivity of 9.21.", "The remaining notes are on the crystal's structure and ground state.", "Against the structure on which the magnetic orders were first compared, the lowest one's relaxation strains the crystal by up to 1.5% and shifts atoms by up to 0.10 Å.", "Without a U, the gap in r²SCAN of a compound with moments on an open d shell can be several times too narrow."]}, "run_times": {"this_property": ["r²SCAN finite-difference Γ-point phonons with their ground state (28 atoms, 54 k-points, spin-polarised): 27 min on 16 vCPUs (Intel Xeon).", "r²SCAN single point with Berry-phase polarisation, 29 runs (28 atoms, 11×11×11 k-mesh, spin-polarised): 3.6 to 26 min each on 32 vCPUs, summing to 6.5 h.", "HSE06 single point (28 atoms, 20 k-points, spin-polarised): 97 s on 16 vCPUs (Intel Xeon).", "HSE06 DFPT permittivity and Born charges with their ground state (28 atoms, 20 k-points, spin-polarised): 2.5 h on 32 vCPUs (Intel Xeon).", "PBEsol+U single point, 3 runs (28 atoms, spin-polarised): from 11 s (40 k-points) to 24 s (96 k-points) on 16 vCPUs, summing to 56 s.", "PBEsol+U single point with band energies, 5 runs (28 atoms, 96 k-points, spin-polarised): from 40 s (bands at 26 k-points) to 1.9 min (bands at 98 k-points) on 16 vCPUs, summing to 5.6 min.", "PBEsol+U DFPT permittivity and Born charges with their ground state (28 atoms, 54 k-points, further k-points of its own for the field's response, spin-polarised): 6.4 min on 16 vCPUs (Intel Xeon).", "r²SCAN finite-difference Γ-point phonons with their ground state (28 atoms, 180 k-points, spin-polarised): 2.6 h on 16 vCPUs (Intel Xeon).", "PBEsol+U relaxation, 2 runs (28 atoms, spin-polarised): 31 s (96 k-points, 2 steps) and 42 s (54 k-points, 7 steps) on 16 vCPUs (AMD EPYC).", "PBEsol+U DFPT Γ-point phonons, permittivity and Born charges with their ground state (28 atoms, 54 k-points, further k-points of its own for the field's response, spin-polarised): 17 min on 16 vCPUs (Intel Xeon).", "PBEsol+U DFPT Γ-point phonons with their ground state (28 atoms, 180 k-points, spin-polarised): 33 min on 16 vCPUs (Intel Xeon).", "Together these used 356 vCPU-hours."]}}